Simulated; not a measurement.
{"subject": "A step of wet etching: the Si–F bond of Si(OH)₃–F, attacked in water by water, with 6 further water molecules", "context": "The molecule can be a dissolved product of etching. The etchant is met in rinses and every aqueous bath. Clusters and etchants are crossed systematically, so this needn't be a workable etch, and one step's rate isn't a film's etch rate.", "cluster_smiles": "O[Si:1](O)(O)[F:2]", "etchant_smiles": "[OH2:3]", "numbered_atoms": "1 is the centre, 2 leaves it, and 3 or an atom like it attacks. Protons on N, O, S and halogens are free to move, so the names are of the starting forms.", "total_charge": 0, "method": {"search": "A learned potential (OrbMol-v2), with a correction for the solvent that we fitted to DFT, searched at random for the complexes, intermediates and saddles, with protons passing directly or by way of the other molecules. It kept only paths on which the named etchant breaks the named bond, though a water may bind the centre too, and which leave the cluster's other bonds whole. So an attack by another of the molecules, on another bond or on a capping group may be faster. Most of that search ran on a quicker network that we taught to copy the potential, which then refined the lowest. All structures are closed shells, so no path by way of radicals, or of the solid's own electrons and holes, was searched.", "structures_and_vibrations": "B3LYP-D4 in PySCF, in a C-PCM continuum of water with SMD's radii (but at least 2 Å for metals), then converged the lowest candidates, followed each saddle downhill to both its ends by relaxations in short steps, and gave the vibrations, by differences of its forces. Its basis is def2-SVP on H to F, and def2-TZVP on heavier atoms without the main groups' f functions, with diffuse functions on N, chalcogens and halogens. Every structure, vibration and energy here is from DFT or beyond. ", "energies": "Final energies are single points by PySCF, in the def2-TZVPD basis with density fitting, in SMD's continuum of water at 25 °C, with SMD18's radii for Br and I and at least 2 Å for each metal. Elements past Kr have def2's scalar-relativistic core potentials, and there is no other relativity, no spin–orbit coupling and no counterpoise correction. The second continuum is C-PCM, with 1.2 times the van der Waals radii (1.32 Å for H, and at least 2.4 Å for metals) and no surface tensions. The values in a vacuum are on the same structures. There most ions with two or more negative charges don't bind their last electrons, which only the basis holds in. CCSD(T) is a composite estimate of its basis limit in a vacuum, with ωB97M-V's solvation energy added: Hartree–Fock in quadruple zeta, MP2's correlation extrapolated from triple and quadruple zeta (both by PySCF), and Psi4's DLPNO-CCSD(T) less its local MP2 in triple zeta, with its normal cut-offs, but for a tight one on pairs and looser ones on triples. The bases are jun-cc-pV(n+d)Z for H, B to F and Al to Cl, cc-pwCVnZ for the d block, and aug-cc-pwCVnZ less its highest diffuse shell for the heavier p block, with core potentials from Cu on. The d block's outer cores and the heavier p block's d shells are correlated, and other cores are frozen. On 14 small reactions of ours, the local approximation was 0.014 eV (0.6% of their mean size) from canonical CCSD(T) on average, and at most 0.04 eV (3%), and bound every complex a little too weakly.", "charges_and_bond_orders": "Charges, Wiberg's bond orders (both in intrinsic atomic orbitals) and frontier levels are ωB97M-V's in SMD. Atoms are numbered by their lines in that point's own structure, and angles are in degrees.", "free_energies": "A free energy adds to each method's energy the zero-point and thermal terms of a rigid rotor and harmonic oscillator, with Grimme's free-rotor entropy for soft modes, at 1 mol/L. Each state is the lowest arrangement that was found for it, with no symmetry number or entropy of conformers, so values are for one bond. Changes of conformer and of hydrogen bonds, the moves of protons away from an intermediate's centre or within the reactants' and products' complexes, and a metal's uptake of water are all taken to be fast.", "barriers_and_rates": "The barrier is the largest rise in free energy along the path, from the separate reactants, their complex, or any intermediate that is reached before that rise's top. B3LYP-D4, with estimated thermal terms, judges which minima off the path are so reached. But where such a minimum seemed deep enough to raise the barrier, and its way in lay within about 30 kJ/mol of that top, ωB97M-V at 25 °C settles it for all methods. Every method's barrier is along the path that is lowest by ωB97M-V, which needn't be its own lowest. Rates are Eyring's, with no tunnelling or recrossing. The continuum is that of pure water at 25 °C at every temperature, which is a rough stand-in for a hot or concentrated bath, and its own entropy is counted in the energy. Bringing molecules together costs a gas's entropy here, so a barrier from the separate reactants probably grows too fast with temperature, by roughly 15 kJ/mol in 100 K, and these rates give no reliable activation energy."}, "known_errors": "These calculations missed their check against measurements, in every method. On 31 measured rates of molecules in water, ωB97M-V's barriers are 13 kJ/mol (17%) off on average, which is over a hundredfold in rate. It orders 49 of 53 clearly different pairs of molecules' rates rightly, but its differences are about as far off as the measured ones are large. Against 19 etch rates of Si, Ge and their compounds, each taken as one site's barrier, it's 27 kJ/mol (30%) off, and orders only 16 of 21 clear pairs rightly, so it doesn't predict selectivities. Its 22 activation energies are 30 kJ/mol (51%) too low on average. No molecule tested an oxidation, fluoride's attack on Si, or any bond of Si or Ge but Si–O, and nothing tested HfO₂, ZrO₂, a low-k film or any III–V compound but AlN. In our own tests, three new searches in place of the one, with an earlier and less thorough way of following them up, moved 102 barriers by 4 kJ/mol (6%) on average, 13 of them by over 10, and by at most 26. Converging and vibrating the structures again in a triple-zeta basis on every atom moved 21 smaller cases' barriers by 1.2 kJ/mol (1.4%) on average, and by at most 4. The forces leave out the grid's response. Adding it, on a finer grid, moved 34 structures' free energies by 0.3 kJ/mol on average (0.4% of a typical barrier), and by at most 3.", "separate_reactants": {"about": "The zero of every level is the cluster alone at 1 mol/L, and the etchant together with its waters at 7.9 mol/L, which is pure water's 55.3 shared among such clusters, each in the continuum.", "cluster": {"centre": "Si2", "centre's_charge": 2.03, "centre's_neighbours": [{"atoms": "Si2–F5", "group": "F, which leaves", "length_ang": 1.612, "bond_order": 0.62, "charge": -0.59, "hydrogen_bonds_accepted": 0}, {"atoms": "Si2–O1", "group": "OH", "length_ang": 1.621, "bond_order": 0.77, "charge": -0.91, "hydrogen_bonds_accepted": 0, "angle_from_the_leaving_atom": 109}, {"atoms": "Si2–O3", "group": "OH", "length_ang": 1.624, "bond_order": 0.77, "charge": -0.92, "hydrogen_bonds_accepted": 0, "angle_from_the_leaving_atom": 107}, {"atoms": "Si2–O4", "group": "OH", "length_ang": 1.617, "bond_order": 0.77, "charge": -0.91, "hydrogen_bonds_accepted": 0, "angle_from_the_leaving_atom": 111}], "highest_filled_eV": -11.903, "lowest_empty_eV": 0.567}, "etchant_with_its_waters": {"molecules": "7 H₂O", "highest_filled_eV": -11.264}}, "mechanism": "associative: the centre takes a new group, and the bond breaks afterwards", "lowest_path_found": [{"point": "the reactants' complex", "molecules": "SiH₃O₃F + 7 H₂O", "free_energy_at_25_C_kJ_per_mol": {"ωB97M-V": 4.5, "PBE0-D3(BJ)": -4.6, "r²SCAN-D4": -5.8, "LC-ωPBE-D3(BJ)": 4.8, "ωB97M-V in C-PCM": 1.8}, "energy_without_thermal_terms_by_ωB97M-V_kJ_per_mol": -58.9, "centre": "Si2", "centre's_charge": 1.99, "centre's_neighbours": [{"atoms": "Si2–F5", "group": "F, which leaves", "length_ang": 1.614, "bond_order": 0.61, "charge": -0.59, "hydrogen_bonds_accepted": 0}, {"atoms": "Si2–O1", "group": "OH", "length_ang": 1.613, "bond_order": 0.81, "charge": -0.94, "hydrogen_bonds_accepted": 0, "angle_from_the_leaving_atom": 105}, {"atoms": "Si2–O3", "group": "OH", "length_ang": 1.626, "bond_order": 0.76, "charge": -0.92, "hydrogen_bonds_accepted": 1, "angle_from_the_leaving_atom": 107}, {"atoms": "Si2–O4", "group": "OH", "length_ang": 1.626, "bond_order": 0.76, "charge": -0.92, "hydrogen_bonds_accepted": 1, "angle_from_the_leaving_atom": 108}]}, {"point": "saddle 1", "what": "Between the two ends of its descents, Si2–O8 forms.", "unstable_mode_per_cm": "123i", "that_mode_mostly_changes": ["Si2–O8"], "free_energy_at_25_C_kJ_per_mol": {"ωB97M-V": 34.3, "PBE0-D3(BJ)": 35.5, "r²SCAN-D4": 29.8, "LC-ωPBE-D3(BJ)": 39.0, "ωB97M-V in C-PCM": 36.9}, "energy_without_thermal_terms_by_ωB97M-V_kJ_per_mol": -35.9, "centre": "Si2", "centre's_charge": 1.95, "centre's_neighbours": [{"atoms": "Si2–F5", "group": "F, which leaves", "length_ang": 1.649, "bond_order": 0.55, "charge": -0.63, "hydrogen_bonds_accepted": 0}, {"atoms": "Si2–O1", "group": "OH", "length_ang": 1.644, "bond_order": 0.75, "charge": -0.91, "hydrogen_bonds_accepted": 0, "angle_from_the_leaving_atom": 96}, {"atoms": "Si2–O3", "group": "OH", "length_ang": 1.657, "bond_order": 0.71, "charge": -0.89, "hydrogen_bonds_accepted": 1, "angle_from_the_leaving_atom": 94}, {"atoms": "Si2–O4", "group": "OH", "length_ang": 1.642, "bond_order": 0.74, "charge": -0.9, "hydrogen_bonds_accepted": 1, "angle_from_the_leaving_atom": 95}, {"atoms": "Si2–O8", "group": "OH₂", "length_ang": 2.205, "bond_order": 0.25, "charge": -0.76, "hydrogen_bonds_accepted": 0, "angle_from_the_leaving_atom": 176}]}, {"point": "intermediate 1", "what": "an adduct", "molecules": "SiH₅O₄F + 6 H₂O", "free_energy_at_25_C_kJ_per_mol": {"ωB97M-V": 30.4, "PBE0-D3(BJ)": 28.1, "r²SCAN-D4": 23.6, "LC-ωPBE-D3(BJ)": 29.4, "ωB97M-V in C-PCM": 32.8}, "energy_without_thermal_terms_by_ωB97M-V_kJ_per_mol": -38.9, "centre": "Si2", "centre's_charge": 1.93, "centre's_neighbours": [{"atoms": "Si2–F5", "group": "F, which leaves", "length_ang": 1.713, "bond_order": 0.51, "charge": -0.65, "hydrogen_bonds_accepted": 0}, {"atoms": "Si2–O1", "group": "OH", "length_ang": 1.673, "bond_order": 0.69, "charge": -0.88, "hydrogen_bonds_accepted": 1, "angle_from_the_leaving_atom": 92}, {"atoms": "Si2–O3", "group": "OH", "length_ang": 1.673, "bond_order": 0.69, "charge": -0.89, "hydrogen_bonds_accepted": 1, "angle_from_the_leaving_atom": 93}, {"atoms": "Si2–O4", "group": "OH", "length_ang": 1.674, "bond_order": 0.69, "charge": -0.89, "hydrogen_bonds_accepted": 1, "angle_from_the_leaving_atom": 92}, {"atoms": "Si2–O6", "group": "OH₂", "length_ang": 1.839, "bond_order": 0.43, "charge": -0.73, "hydrogen_bonds_accepted": 0, "angle_from_the_leaving_atom": 178}]}, {"point": "saddle 2", "what": "Between the two ends of its descents, H17 moves from O6 to O11.", "unstable_mode_per_cm": "528i", "that_mode_mostly_changes": ["O11–H17", "O6–H17"], "free_energy_at_25_C_kJ_per_mol": {"ωB97M-V": 39.4, "PBE0-D3(BJ)": 32.4, "r²SCAN-D4": 26.8, "LC-ωPBE-D3(BJ)": 35.6, "ωB97M-V in C-PCM": 41.3}, "energy_without_thermal_terms_by_ωB97M-V_kJ_per_mol": -22.0, "note": "By ωB97M-V, with the thermal terms, it lies under a neighbouring minimum, and so is no barrier from that side.", "centre": "Si2", "centre's_charge": 1.93, "centre's_neighbours": [{"atoms": "Si2–F5", "group": "F, which leaves", "length_ang": 1.73, "bond_order": 0.49, "charge": -0.66, "hydrogen_bonds_accepted": 0}, {"atoms": "Si2–O1", "group": "OH", "length_ang": 1.681, "bond_order": 0.67, "charge": -0.89, "hydrogen_bonds_accepted": 1, "angle_from_the_leaving_atom": 91}, {"atoms": "Si2–O3", "group": "OH", "length_ang": 1.682, "bond_order": 0.67, "charge": -0.88, "hydrogen_bonds_accepted": 1, "angle_from_the_leaving_atom": 91}, {"atoms": "Si2–O4", "group": "OH", "length_ang": 1.671, "bond_order": 0.71, "charge": -0.92, "hydrogen_bonds_accepted": 0, "angle_from_the_leaving_atom": 92}, {"atoms": "Si2–O6", "group": "OH₂", "length_ang": 1.799, "bond_order": 0.47, "charge": -0.79, "hydrogen_bonds_accepted": 0, "angle_from_the_leaving_atom": 178}], "other_changing_bonds": [{"atoms": "O6–H17", "length_ang": 1.206, "bond_order": 0.42}, {"atoms": "O11–H17", "length_ang": 1.207, "bond_order": 0.42}]}, {"point": "intermediate 2", "what": "an adduct", "molecules": "SiH₄O₄F⁻ + H₃O⁺ + 5 H₂O", "free_energy_at_25_C_kJ_per_mol": {"ωB97M-V": 47.3, "PBE0-D3(BJ)": 40.5, "r²SCAN-D4": 33.6, "LC-ωPBE-D3(BJ)": 43.8, "ωB97M-V in C-PCM": 53.3}, "energy_without_thermal_terms_by_ωB97M-V_kJ_per_mol": -23.3, "centre": "Si2", "centre's_charge": 1.91, "centre's_neighbours": [{"atoms": "Si2–F5", "group": "F, which leaves", "length_ang": 1.797, "bond_order": 0.43, "charge": -0.64, "hydrogen_bonds_accepted": 1}, {"atoms": "Si2–O1", "group": "OH", "length_ang": 1.703, "bond_order": 0.64, "charge": -0.86, "hydrogen_bonds_accepted": 1, "angle_from_the_leaving_atom": 87}, {"atoms": "Si2–O3", "group": "OH", "length_ang": 1.683, "bond_order": 0.68, "charge": -0.88, "hydrogen_bonds_accepted": 1, "angle_from_the_leaving_atom": 88}, {"atoms": "Si2–O4", "group": "OH", "length_ang": 1.671, "bond_order": 0.71, "charge": -0.92, "hydrogen_bonds_accepted": 0, "angle_from_the_leaving_atom": 90}, {"atoms": "Si2–O7", "group": "OH", "length_ang": 1.728, "bond_order": 0.58, "charge": -0.9, "hydrogen_bonds_accepted": 1, "angle_from_the_leaving_atom": 176}]}, {"point": "saddle 3", "what": "Between the two ends of its descents, Si2–F5 breaks.", "unstable_mode_per_cm": "173i", "that_mode_mostly_changes": ["Si2–F5"], "free_energy_at_25_C_kJ_per_mol": {"ωB97M-V": 67.9, "PBE0-D3(BJ)": 60.4, "r²SCAN-D4": 54.3, "LC-ωPBE-D3(BJ)": 64.4, "ωB97M-V in C-PCM": 72.8}, "energy_without_thermal_terms_by_ωB97M-V_kJ_per_mol": -0.6, "centre": "Si2", "centre's_charge": 1.93, "centre's_neighbours": [{"atoms": "Si2–F5", "group": "F, which leaves", "length_ang": 2.307, "bond_order": 0.18, "charge": -0.72, "hydrogen_bonds_accepted": 1}, {"atoms": "Si2–O1", "group": "OH", "length_ang": 1.657, "bond_order": 0.71, "charge": -0.89, "hydrogen_bonds_accepted": 1, "angle_from_the_leaving_atom": 79}, {"atoms": "Si2–O3", "group": "OH", "length_ang": 1.654, "bond_order": 0.71, "charge": -0.88, "hydrogen_bonds_accepted": 1, "angle_from_the_leaving_atom": 79}, {"atoms": "Si2–O4", "group": "OH", "length_ang": 1.645, "bond_order": 0.74, "charge": -0.92, "hydrogen_bonds_accepted": 0, "angle_from_the_leaving_atom": 81}, {"atoms": "Si2–O7", "group": "OH", "length_ang": 1.669, "bond_order": 0.67, "charge": -0.89, "hydrogen_bonds_accepted": 1, "angle_from_the_leaving_atom": 175}]}, {"point": "the products' complex", "molecules": "SiH₄O₄ + F⁻ + H₃O⁺ + 5 H₂O", "free_energy_at_25_C_kJ_per_mol": {"ωB97M-V": 27.0, "PBE0-D3(BJ)": 12.1, "r²SCAN-D4": 11.6, "LC-ωPBE-D3(BJ)": 19.3, "ωB97M-V in C-PCM": 32.1}, "energy_without_thermal_terms_by_ωB97M-V_kJ_per_mol": -28.6, "centre": "Si2", "centre's_charge": 1.94, "centre's_neighbours": [{"atoms": "Si2–F5", "group": "F, which leaves", "length_ang": 3.646, "bond_order": 0, "charge": -0.64, "hydrogen_bonds_accepted": 3}, {"atoms": "Si2–O1", "group": "OH", "length_ang": 1.633, "bond_order": 0.77, "charge": -0.94, "hydrogen_bonds_accepted": 0}, {"atoms": "Si2–O3", "group": "OH", "length_ang": 1.636, "bond_order": 0.75, "charge": -0.92, "hydrogen_bonds_accepted": 0}, {"atoms": "Si2–O4", "group": "OH", "length_ang": 1.648, "bond_order": 0.71, "charge": -0.91, "hydrogen_bonds_accepted": 1}, {"atoms": "Si2–O7", "group": "OH", "length_ang": 1.626, "bond_order": 0.77, "charge": -0.95, "hydrogen_bonds_accepted": 0}]}], "barrier": {"at_25_C_kJ_per_mol": {"ωB97M-V": 67.9, "PBE0-D3(BJ)": 65.0, "r²SCAN-D4": 60.1, "LC-ωPBE-D3(BJ)": 64.4, "ωB97M-V in C-PCM": 72.8}, "range_over_the_methods_kJ_per_mol": 12.7, "that_range_as_percent_of_ωB97M-V's_barrier": 19, "by_ωB97M-V_it_runs": "from the separate reactants to saddle 3", "its_parts_by_ωB97M-V_kJ_per_mol": {"energy_in_a_vacuum": -16.7, "the_continuum": 16.1, "zero_point_energy": 14.1, "thermal_enthalpy": -7.6, "minus_T_times_entropy": 62.0}, "the_same_rise_by_the_structures'_B3LYP-D4_kJ_per_mol": 52.2}, "rates": [{"celsius": 25, "barrier_by_ωB97M-V_kJ_per_mol": 67.9, "log10_of_the_rate_per_second_in_pure_water": {"ωB97M-V": 0.9, "PBE0-D3(BJ)": 1.4, "r²SCAN-D4": 2.3, "LC-ωPBE-D3(BJ)": 1.5, "ωB97M-V in C-PCM": 0.0}}, {"celsius": 80, "barrier_by_ωB97M-V_kJ_per_mol": 79.5, "log10_of_the_rate_per_second_in_pure_water": {"ωB97M-V": 1.1, "PBE0-D3(BJ)": 2.2, "r²SCAN-D4": 3.1, "LC-ωPBE-D3(BJ)": 1.6, "ωB97M-V in C-PCM": 0.4}}, {"celsius": 160, "barrier_by_ωB97M-V_kJ_per_mol": 96.6, "log10_of_the_rate_per_second_in_pure_water": {"ωB97M-V": 1.3, "PBE0-D3(BJ)": 2.2, "r²SCAN-D4": 2.9, "LC-ωPBE-D3(BJ)": 1.7, "ωB97M-V in C-PCM": 0.7}}], "another_path": {"mechanism": "associative: the centre takes a new group, and the bond breaks afterwards", "points": ["the reactants' complex", "saddle 1", "intermediate 1", {"point": "saddle 4", "what": "Between the two ends of its descents, Si2–F5 breaks and H21 moves from O8 to O6.", "unstable_mode_per_cm": "190i", "that_mode_mostly_changes": ["Si2–F5"], "free_energy_at_25_C_kJ_per_mol": {"ωB97M-V": 70.7, "PBE0-D3(BJ)": 68.2, "r²SCAN-D4": 60.1, "LC-ωPBE-D3(BJ)": 67.2, "ωB97M-V in C-PCM": 83.9}, "energy_without_thermal_terms_by_ωB97M-V_kJ_per_mol": 19.2, "centre": "Si2", "centre's_charge": 1.91, "centre's_neighbours": [{"atoms": "Si2–F5", "group": "F, which leaves", "length_ang": 2.243, "bond_order": 0.21, "charge": -0.67, "hydrogen_bonds_accepted": 2}, {"atoms": "Si2–O1", "group": "OH", "length_ang": 1.652, "bond_order": 0.72, "charge": -0.89, "hydrogen_bonds_accepted": 1, "angle_from_the_leaving_atom": 85}, {"atoms": "Si2–O3", "group": "OH", "length_ang": 1.647, "bond_order": 0.75, "charge": -0.91, "hydrogen_bonds_accepted": 0, "angle_from_the_leaving_atom": 80}, {"atoms": "Si2–O4", "group": "OH", "length_ang": 1.66, "bond_order": 0.7, "charge": -0.88, "hydrogen_bonds_accepted": 1, "angle_from_the_leaving_atom": 80}, {"atoms": "Si2–O8", "group": "OH", "length_ang": 1.682, "bond_order": 0.64, "charge": -0.88, "hydrogen_bonds_accepted": 1, "angle_from_the_leaving_atom": 175}], "other_changing_bonds": [{"atoms": "O6–H21", "length_ang": 1.038, "bond_order": 0.63}, {"atoms": "O8–H21", "length_ang": 1.509, "bond_order": 0.2}]}, "the products' complex"], "barrier_at_25_C_kJ_per_mol": {"ωB97M-V": 70.7, "PBE0-D3(BJ)": 72.8, "r²SCAN-D4": 66.0, "LC-ωPBE-D3(BJ)": 67.2, "ωB97M-V in C-PCM": 83.9}}, "net_reaction": {"about": "That bond's reaction with the neutral reagent, between separate molecules in the continuum with no explicit water, each at 1 mol/L but for water, which is pure. Against eight measured equilibria, ωB97M-V's net reactions are 28 kJ/mol (109%) too favourable for the four in which HF replaces a borate's OH, and 6 (47%) off on average for the rest. Against the NBS tables (Wagman et al., J. Phys. Chem. Ref. Data 11, Suppl. 2, 1982), ωB97M-V in SMD hydrates a lone HF 14 kJ/mol (43%) too weakly, and a water 4 kJ/mol (16%) too strongly, which by itself makes the side with HF too high.", "smiles": "O + O[Si](O)(O)F >> F + O[Si](O)(O)O", "free_energy_at_25_C_kJ_per_mol": {"ωB97M-V": 34.2, "PBE0-D3(BJ)": 32.8, "r²SCAN-D4": 36.2, "LC-ωPBE-D3(BJ)": 33.0, "CCSD(T)": 35.1, "ωB97M-V in C-PCM": 31.8}, "energy_without_thermal_terms_by_ωB97M-V_kJ_per_mol": 40.0}, "starts_in_the_search": 10111, "series": ["Si–F, with OH or F on the centre, in which what changes is the number of F groups on the centre", "Si–F, with OH or OSiH₃ on the centre, in which what changes is the number of OSiH₃ groups on the centre", "Si(OH)₃–F with each etchant"], "structures_ang": {"the separate cluster": ["O -1.087 -1.129 0.441", "Si -0.142 0.113 -0.001", "O 1.451 -0.195 -0.054", "O -0.678 0.520 -1.471", "F -0.366 1.325 1.038", "H -0.945 -1.585 1.284", "H 1.980 -0.239 0.757", "H -0.212 1.190 -1.994"], "the reactants' complex": ["O -0.958 -1.923 -1.614", "Si 0.059 -2.097 -0.373", "O -0.490 -1.496 1.035", "O 1.527 -1.495 -0.726", "F 0.208 -3.693 -0.179", "O -2.177 1.805 -0.216", "O -2.861 -0.418 1.185", "O 0.402 2.300 0.377", "O 3.211 -0.814 1.186", "O 1.392 1.026 -1.920", "O 1.035 0.388 2.319", "O -1.290 0.534 -2.519", "H -1.127 -1.000 -1.979", "H -1.433 -1.140 1.090", "H 2.192 -1.308 0.004", "H -1.251 2.059 0.059", "H -2.701 2.620 -0.193", "H -2.711 0.422 0.679", "H -3.535 -0.903 0.684", "H 0.648 1.694 1.112", "H 0.836 1.919 -0.419", "H 3.546 -1.550 1.721", "H 2.550 -0.354 1.758", "H 1.582 0.119 -1.591", "H 2.154 1.283 -2.462", "H 0.832 0.492 3.260", "H 0.430 -0.316 1.981", "H -1.719 1.026 -1.781", "H -0.351 0.821 -2.478"], "saddle 1": ["O -2.299 -0.644 -2.426", "Si -1.741 -0.984 -0.917", "O -2.617 -0.497 0.403", "O -0.158 -1.379 -0.726", "F -2.295 -2.536 -0.869", "O 0.996 -2.009 1.695", "O -1.055 -0.501 2.821", "O -1.113 1.130 -0.903", "O 2.100 0.015 -1.355", "O 0.682 1.814 -2.801", "O 0.017 1.655 1.528", "O 2.476 0.361 1.295", "H -2.199 0.263 -2.747", "H -2.731 0.459 0.508", "H 0.577 -0.777 -1.002", "H 1.223 -2.941 1.832", "H 0.572 -1.956 0.806", "H -0.326 -1.118 2.585", "H -1.715 -0.646 2.113", "H -0.683 1.388 -0.048", "H -0.496 1.435 -1.621", "H 2.779 -0.571 -1.722", "H 2.363 0.185 -0.409", "H 1.355 1.248 -2.352", "H 1.017 2.721 -2.729", "H -0.156 2.502 1.966", "H -0.400 0.959 2.101", "H 1.698 0.947 1.433", "H 2.131 -0.525 1.542"], "intermediate 1": ["O 0.932 -1.568 1.891", "Si -0.525 -1.188 1.163", "O -0.745 -1.493 -0.466", "O -1.705 -0.328 1.982", "F -1.210 -2.691 1.616", "O 0.220 0.439 0.735", "O 2.555 0.564 -0.519", "O 3.587 -1.142 1.286", "O -0.614 1.647 -3.112", "O 0.886 -0.547 -2.488", "O -1.166 2.209 -0.490", "O -3.522 1.199 0.494", "H 0.938 -2.452 2.290", "H -1.156 -2.349 -0.658", "H -2.320 -0.901 2.465", "H 1.114 0.466 0.279", "H -0.360 1.141 0.252", "H 3.112 0.010 0.088", "H 2.944 1.452 -0.517", "H 4.034 -0.732 2.043", "H 2.657 -1.288 1.582", "H -1.368 1.356 -3.647", "H -0.070 0.829 -2.964", "H -2.095 1.966 -0.264", "H 0.286 -0.938 -1.812", "H 1.600 -0.154 -1.943", "H -1.055 2.029 -1.458", "H -2.945 0.667 1.087", "H -4.010 1.795 1.082"], "saddle 2": ["O -0.686 -0.930 2.352", "Si 0.595 -1.902 1.859", "O 0.725 -2.331 0.237", "O 1.804 -2.372 2.911", "F -0.324 -3.327 2.197", "O 1.522 -0.393 1.543", "O -1.968 0.483 -1.795", "O 0.497 -0.836 -2.012", "O 1.399 1.762 -1.864", "O -1.776 1.123 0.924", "O 0.810 1.751 0.693", "O -0.968 2.781 -2.917", "H -1.442 -1.447 2.667", "H 0.311 -3.183 0.032", "H 1.660 -3.248 3.298", "H 2.454 -0.522 1.314", "H 1.157 0.669 1.101", "H -1.990 0.691 -0.835", "H -1.147 -0.047 -1.908", "H 0.624 -1.376 -1.190", "H 0.689 -1.431 -2.752", "H 0.638 2.233 -2.280", "H 1.188 0.809 -2.004", "H -0.183 1.717 0.736", "H -2.425 1.611 1.453", "H -1.472 0.364 1.483", "H 1.052 1.806 -0.289", "H -1.429 1.997 -2.521", "H -1.316 3.548 -2.437"], "intermediate 2": ["O -1.604 -0.517 0.778", "Si -1.656 1.071 0.167", "O -0.648 1.602 -1.073", "O -2.874 2.057 0.748", "F -2.770 0.450 -1.098", "O 0.446 -2.084 0.822", "O -0.494 1.617 1.324", "O 1.039 -1.761 -1.597", "O 1.961 0.795 -1.388", "O 2.160 1.290 1.361", "O 2.397 -1.222 2.251", "O -1.510 -1.484 -2.625", "H -2.260 -1.105 0.372", "H -1.028 1.475 -1.954", "H -3.718 1.953 0.286", "H -0.333 -1.436 0.908", "H 2.221 -1.281 3.203", "H -0.772 1.483 2.241", "H 2.384 -0.251 2.032", "H 0.742 -1.997 -0.186", "H 1.447 -0.855 -1.580", "H 1.041 1.146 -1.332", "H 2.284 0.933 -0.472", "H 1.175 1.462 1.354", "H 2.570 2.070 1.764", "H 0.152 -1.640 -2.019", "H 1.215 -1.755 1.419", "H -2.017 -0.793 -2.148", "H -1.550 -1.225 -3.558"], "saddle 3": ["O -1.602 -0.410 0.774", "Si -1.571 1.186 0.330", "O -0.720 1.640 -1.013", "O -2.966 2.007 0.623", "F -2.870 0.279 -1.347", "O 0.455 -2.239 0.858", "O -0.521 1.812 1.466", "O 0.923 -1.656 -1.565", "O 1.848 0.727 -1.352", "O 2.177 1.242 1.356", "O 2.561 -1.289 2.305", "O -1.425 -1.443 -2.595", "H -2.226 -0.914 0.225", "H -1.198 1.398 -1.823", "H -3.684 1.728 0.031", "H -0.260 -1.574 0.988", "H 2.427 -1.321 3.265", "H -0.783 1.728 2.394", "H 2.473 -0.335 2.062", "H 0.767 -1.950 -0.578", "H 1.346 -0.717 -1.505", "H 0.967 1.168 -1.327", "H 2.171 0.861 -0.430", "H 1.229 1.507 1.441", "H 2.696 2.001 1.663", "H -0.007 -1.546 -1.993", "H 1.210 -1.932 1.424", "H -2.014 -0.764 -2.143", "H -1.403 -1.194 -3.531"], "the products' complex": ["O -0.620 2.602 -0.916", "Si 0.694 2.095 -0.090", "O 1.581 3.395 0.355", "O 0.231 1.289 1.271", "F 0.984 -1.115 -1.797", "O -0.020 -2.234 0.086", "O 1.732 1.219 -0.985", "O 2.141 0.044 2.790", "O -2.478 0.710 -1.484", "O -1.110 -0.666 -3.329", "O -1.801 -0.461 0.832", "O 1.686 -2.489 1.990", "H -1.338 1.957 -1.140", "H 1.161 4.076 0.901", "H -0.543 0.673 1.213", "H 0.445 -1.753 -0.744", "H -0.742 -1.612 0.417", "H 1.454 0.317 -1.307", "H 1.444 0.538 2.294", "H 1.953 0.207 3.726", "H 2.525 -2.857 1.672", "H -3.367 0.959 -1.779", "H -2.069 0.176 -2.221", "H -0.299 -0.881 -2.798", "H -1.485 -1.524 -3.582", "H -2.517 -0.672 1.450", "H -2.218 -0.080 0.015", "H 0.672 -2.338 0.837", "H 1.903 -1.575 2.322"], "saddle 4": ["O -1.225 -0.182 0.492", "Si 0.117 -0.518 -0.410", "O 0.271 -2.050 -0.995", "O 0.781 0.760 -1.235", "F -1.282 -0.397 -2.159", "O 1.548 1.535 2.187", "O 1.323 -2.743 2.413", "O 1.281 -0.576 0.803", "O -0.993 1.623 2.553", "O 1.854 2.947 0.061", "O -3.535 0.083 -1.017", "O -0.175 -0.846 -4.521", "H -2.099 -0.097 0.044", "H -0.334 -2.235 -1.729", "H 0.251 1.004 -2.011", "H 0.566 1.665 2.453", "H 1.736 2.208 1.437", "H 1.588 -3.537 1.922", "H 0.445 -2.958 2.766", "H 1.280 -1.384 1.379", "H 1.520 0.631 1.676", "H -1.179 0.945 1.855", "H -1.309 1.238 3.385", "H 2.773 3.101 -0.210", "H 1.526 2.213 -0.514", "H -2.805 -0.130 -1.657", "H -4.101 -0.703 -1.001", "H 0.771 -0.922 -4.329", "H -0.593 -0.676 -3.640"]}, "run_times": ["search by a learned potential (OrbMol-v2) plus a model of solvation (29 atoms): 697 s on 32 vCPUs (AMD EPYC).", "convergence of saddles, with the descents to their ends, by B3LYP-D4 in C-PCM water, in PySCF, 4 runs (29 atoms): 624 to 1,106 s each on 8 vCPUs (AMD EPYC, Intel Xeon).", "relaxation of the lowest candidates by B3LYP-D4 in C-PCM water, in PySCF, 5 runs (29 atoms): 56 to 471 s each on 8 vCPUs (AMD EPYC, Intel Xeon).", "vibrations by B3LYP-D4 in C-PCM water, in PySCF, 9 runs (21 to 29 atoms): 243 to 1,250 s each on 16 vCPUs (AMD EPYC, Intel Xeon).", "search by a learned potential (OrbMol-v2) plus a model of solvation, 4 runs (2 to 9 atoms): 10 to 208 s each on 4 vCPUs (AMD EPYC).", "relaxation of the lowest candidates by B3LYP-D4 in C-PCM water, in PySCF, 5 runs (2 to 21 atoms): 12 to 242 s each on 4 vCPUs (AMD EPYC).", "vibrations by B3LYP-D4 in C-PCM water, in PySCF, 4 runs (2 to 9 atoms): 7 to 67 s each on 4 vCPUs (AMD EPYC).", "search by a learned potential (OrbMol-v2) plus a model of solvation (21 atoms): 900 s on 16 vCPUs (AMD EPYC).", "def2-TZVPD single points in PySCF, in four functionals in SMD water, and in ωB97M-V also in C-PCM and a vacuum, 13 runs (2 to 29 atoms): 11 to 1,561 s each on 4 vCPUs (AMD EPYC, Intel Xeon)."]}